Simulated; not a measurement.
{"material": "amorphous In₂O₃", "defect": "interstitial O", "method": "These results are calculated by density functional theory, in the hybrid HSE06 unless a key names another functional. The film is modelled by 6 periodic cells, with no surface, which were chosen from 8 for a low energy and a wide gap. First the learned potential PET-MAD-S 1.6 quenched them from the melt at about 60 K/ps, with springs to keep hot anions from pairing. r²SCAN then aged each by keeping whichever of over 100 local disturbances lowered it, and r²SCAN+rVV10 relaxed it to zero stress. Plain r²SCAN then relaxed its atoms once more. Each site is a random hollow of a cell. The film only relaxes about the defect, and isn't melted or annealed with it. The search can move the defect by a bond or more, and to another place at each charge. Our plane-wave PAW DFT code relaxed each charge at fixed volume and spin, first in r²SCAN (500 eV) from distorted starts and from the neighbouring charges' structures, and then in HSE06 (450 eV) from the best of those, at the k-point (¼, ¼, ¼), with Γ too for the band edges. Spin–orbit coupling and zero-point motion are left out. Charged cells have Kumagai and Oba's correction, and vertical levels that of Gake et al., both in our own code, with the film's dielectric constants from perturbation theory in r²SCAN, at Γ in one to three of its cells.", "known_error": "In our tests, mostly on vacancies, H and main-group guests in oxides and nitrides, a site's thermodynamic level in HSE06 moved by 0.05 eV in VASP at the same structures (root mean square), by 0.2 in a cell four times as large, and by 0.2 with 60% more starts, which moved a mean of six sites by 0.1. Most hardly moved, and a few by 1 eV or more. Those starts moved HSE06's vertical levels by 0.4 eV, and formation energies in both HSE06 and r²SCAN by 0.2, apart from two sites in Si₃N₄. Where we compared them, HSE06's gaps of such cells lay from about 1.5 eV under measured ones (SiO₂ and AlN) to about 1 over (Nb₂O₅), so whether a level near an edge is in a real film's gap isn't settled.", "check_against_measurements": "In HSE06, eleven vertical levels in amorphous oxides were 0.9 eV from measured absorption, photoemission and detrapping energies (root mean square), which misses our bar of 0.6, though an absorption also has the attraction that these leave out. The error in a change was 1.2 eV, against 2.1 for predicting none. HSE06's thermodynamic levels in two silicate glasses failed against redox potentials in melts: under 80% of pairs were in order, and changes were worse than predicting none. A melt compensates each charge and these cells don't, and the errors follow the defect's charge, by about 1 eV for each unit.", "definitions": "A level is the Fermi level at which two relaxed charges are equal in energy, whatever barrier lies between them. A vertical level keeps the atoms of its first charge, and has no attraction between electron and hole. Each method's edges are its own highest filled and lowest empty levels of the same cell with nothing added. They can be tail states, and they and the film's own traps can lie on the miscoordinated atoms that a fast quench leaves. U is the level at which a charge gains an electron less that at which it loses one. It is given only at sites where every carrier is on or beside the defect, so its mean needn't be the difference of the mean levels. A carrier counts as spread if under about half of it lies in a sphere of 15 atoms' volume. So small a cell can't hold a shallow, hydrogen-like state. A state with no unpaired electron is spin-restricted. Each method has its own state of each charge, which is the lowest that it found, except that one with a spread carrier has to be 0.7 eV lower to count, and one with a carrier trapped elsewhere 0.5 eV. Charges that weren't tried can be lower, as the film itself can trap further carriers. A bond is any contact within 0.45 Å of the covalent radii's sum that no third atom bridges at over 80°. Formation energies have the Fermi level at the method's own valence edge, and exchange atoms with O₂ molecules. They leave out what the glass itself gained, where undoing the defect shows a gain. An atom's spin or share is that in its Voronoi cell.", "charges_tried": ["+1", "0", "−1", "−2"], "site": "5 of 6", "place_angstrom": [7.93, 11.03, 6.34], "the_host_cells_atoms_by_number_of_bonds_in_r2scan": {"In": {"4": 1, "5": 16, "6": 25}, "O": {"3": 18, "4": 45}}, "structure_before_relaxing_made_from_the_r2scan_host": {"lattice_angstrom": [[11.082, 0.088, -0.515], [0.084, 11.219, 0.023], [-0.516, 0.017, 11.372]], "positions_angstrom": {"In1": [3.21, 7.1, 1.6], "In2": [7.76, 7.06, 2.15], "In3": [7.23, 2.77, 7.62], "In4": [1.59, 1.68, 11.07], "In5": [4.67, 5.06, 7.81], "In6": [4.17, 2.0, 8.85], "In7": [0.44, 5.51, 0.31], "In8": [4.69, 6.57, 4.82], "In9": [-0.03, 9.4, 11.03], "In10": [6.62, 4.74, 10.38], "In11": [10.27, 2.87, 4.94], "In12": [2.03, 4.19, 6.14], "In13": [7.79, 0.8, 4.27], "In14": [5.88, 9.59, 2.87], "In15": [7.46, 8.31, 5.59], "In16": [10.37, 0.81, 7.76], "In17": [8.93, 3.39, 1.87], "In18": [9.41, 5.43, 7.63], "In19": [0.04, 0.72, 2.55], "In20": [10.26, 8.63, 7.57], "In21": [7.61, 4.67, 4.9], "In22": [3.17, 10.27, 1.17], "In23": [5.38, -0.2, 6.3], "In24": [1.41, 6.4, 8.99], "In25": [2.42, 9.97, 8.76], "In26": [5.77, 4.24, 2.2], "In27": [1.27, 4.18, 2.99], "In28": [5.88, 1.47, 0.74], "In29": [9.35, 2.78, 10.25], "In30": [10.54, 6.9, 4.77], "In31": [8.58, 10.85, 1.21], "In32": [5.67, 8.15, 8.27], "In33": [0.11, 8.11, 2.44], "In34": [7.49, 10.87, 8.99], "In35": [2.67, 9.39, 4.57], "In36": [10.71, 10.42, 4.84], "In37": [3.27, 1.39, 3.31], "In38": [5.89, 9.52, -0.27], "In39": [2.15, 0.8, 6.39], "In40": [2.9, 4.56, 11.06], "In41": [8.24, 7.45, 10.25], "In42": [4.92, 3.01, 5.35], "O43": [6.7, 10.21, 4.72], "O44": [1.82, 8.74, 1.4], "O45": [0.97, 8.45, 9.26], "O46": [10.6, 10.17, 0.95], "O47": [9.93, 4.34, 0.31], "O48": [9.5, 8.92, 5.66], "O49": [8.37, 2.82, 3.85], "O50": [9.68, 10.19, 8.94], "O51": [6.86, 9.66, 7.29], "O52": [3.96, 1.11, 5.29], "O53": [8.23, 4.2, 9.09], "O54": [4.55, 5.49, 1.16], "O55": [7.71, 6.32, 0.2], "O56": [0.66, 10.52, 7.33], "O57": [10.6, 7.63, -0.2], "O58": [1.55, 10.74, 10.7], "O59": [6.84, 0.37, 2.34], "O60": [4.86, 2.38, 2.39], "O61": [2.57, 0.8, 8.45], "O62": [7.72, 5.04, 2.74], "O63": [6.73, 0.17, 10.93], "O64": [2.75, 3.33, 4.2], "O65": [5.63, 3.45, 9.09], "O66": [1.21, 6.13, 2.27], "O67": [6.93, 8.95, 9.85], "O68": [3.42, 7.65, 3.67], "O69": [1.97, 0.9, 1.71], "O70": [6.42, 7.64, 3.71], "O71": [8.74, 7.32, 8.28], "O72": [9.57, 11.17, 3.2], "O73": [7.42, 9.04, 1.39], "O74": [0.33, 4.84, 4.98], "O75": [9.01, 3.77, 6.41], "O76": [10.92, 2.77, 2.84], "O77": [11.05, 2.01, 9.34], "O78": [1.33, 0.1, 4.44], "O79": [5.76, 7.34, 6.39], "O80": [4.69, 11.21, 0.14], "O81": [4.67, 8.66, 1.22], "O82": [0.08, 6.66, 7.31], "O83": [2.88, 4.98, 8.99], "O84": [5.43, 4.7, 4.19], "O85": [6.99, 3.3, 0.66], "O86": [9.53, 1.6, 0.71], "O87": [5.79, 12.0, 8.19], "O88": [5.74, 6.25, 9.14], "O89": [3.49, 2.55, 10.79], "O90": [9.59, 0.9, 5.74], "O91": [1.75, 3.68, 0.8], "O92": [9.65, 7.33, 2.91], "O93": [4.15, 9.03, 9.37], "O94": [0.89, 2.47, 6.62], "O95": [6.27, 4.3, 6.54], "O96": [0.7, 8.58, 4.52], "O97": [3.92, 10.51, 3.19], "O98": [3.43, 9.99, 6.46], "O99": [1.84, 6.4, 11.13], "O100": [6.57, 1.68, 5.75], "O101": [8.49, 1.46, 8.64], "O102": [3.35, 5.79, 6.27], "O103": [3.7, 3.16, 7.07], "O104": [-0.19, 5.17, 9.62], "O105": [8.58, 6.38, 5.56], "O106": [7.93, 11.03, 6.34]}}, "gap_in_hse06_ev": 2.21, "gap_in_r2scan_ev": 1.24, "levels": [{"charges": "+1/0", "above_valence_edge_in_hse06_ev": 1.23, "below_conduction_edge_in_hse06_ev": 0.98, "above_valence_edge_in_r2scan_ev": 0.43}, {"charges": "0/−1", "above_valence_edge_in_hse06_ev": 2.61, "below_conduction_edge_in_hse06_ev": -0.39, "above_valence_edge_in_r2scan_ev": 1.43, "notes_on_hse06": ["Here it lies above the conduction edge, so charge −1 is at best metastable."]}, {"charges": "−1/−2", "above_valence_edge_in_hse06_ev": 1.48, "below_conduction_edge_in_hse06_ev": 0.73, "above_valence_edge_in_r2scan_ev": 0.86}, {"charges": "0/−2", "above_valence_edge_in_hse06_ev": 2.04, "below_conduction_edge_in_hse06_ev": 0.17, "above_valence_edge_in_r2scan_ev": 1.15}], "vertical_levels": [{"from_charge": "+1", "to_charge": "0", "above_valence_edge_in_hse06_ev": 2.87, "below_conduction_edge_in_hse06_ev": -0.66, "notes_on_hse06": ["Here it lies within the conduction band."]}, {"from_charge": "0", "to_charge": "+1", "above_valence_edge_in_hse06_ev": -0.09, "below_conduction_edge_in_hse06_ev": 2.3, "notes_on_hse06": ["Here it lies within the valence band."]}, {"from_charge": "−1", "to_charge": "0", "above_valence_edge_in_hse06_ev": 0.03, "below_conduction_edge_in_hse06_ev": 2.18}, {"from_charge": "−1", "to_charge": "−2", "above_valence_edge_in_hse06_ev": 3.42, "below_conduction_edge_in_hse06_ev": -1.21, "notes_on_hse06": ["Here it lies within the conduction band."]}, {"from_charge": "−2", "to_charge": "−1", "above_valence_edge_in_hse06_ev": 0.33, "below_conduction_edge_in_hse06_ev": 1.88}], "u_by_charge_in_hse06_ev": {"0": 1.38, "−1": -1.13}, "states_in_hse06": [{"charge": "+1", "unpaired_electrons": 1, "carriers": "on or beside the defect", "lowest_of_the_charges_tried_at_fermi_levels": "below 1.23 eV", "formation_energy_in_hse06_ev": -0.76, "formation_energy_in_r2scan_ev": -0.16, "correction_included_in_hse06_ev": 0.16, "bonds_of_the_added_O": "In at 2.12, In at 2.17, In at 2.26, In at 2.31 Å", "O_atoms_that_moved_over_1.2_angstrom_and_may_have_moved_the_defect": 2, "new_bonds_between_anions": ["O51–O98 at 1.31 Å"], "atoms_with_most_spin": [{"atom": "O51", "spin": 0.48, "from_the_added_atom_angstrom": 2.9, "bonds": "O at 1.31, In at 2.41, In at 2.50 Å"}, {"atom": "O98", "spin": 0.46, "from_the_added_atom_angstrom": 4.1, "bonds": "O at 1.31, In at 2.25 Å"}], "other_minima": [{"uncorrected_energy_over_this_in_hse06_ev": 0.45, "unpaired_electrons": 1}], "unpaired_electrons_tried_in_either_method": [1, 3], "starts": {"HSE06": 2, "r²SCAN": 29}, "largest_force_ev_per_angstrom": 0.012, "relaxed_positions_of_atoms_that_moved_over_0.15_angstrom": {"In4": [1.46, 1.77, 11.25], "In9": [-0.03, 9.4, 11.19], "In11": [10.27, 3.03, 4.87], "In12": [1.75, 4.58, 6.7], "In16": [10.48, 1.32, 7.55], "In20": [10.08, 8.94, 7.72], "In23": [5.7, -0.02, 6.25], "In24": [1.22, 6.49, 9.15], "In25": [2.22, 10.04, 8.82], "In27": [1.4, 4.15, 3.13], "In32": [5.53, 8.22, 8.22], "In35": [2.52, 9.36, 4.22], "In37": [3.47, 1.33, 3.23], "In39": [2.24, 1.36, 6.16], "In41": [8.34, 7.72, 10.22], "In42": [4.78, 3.1, 5.36], "O43": [6.87, 10.24, 4.69], "O44": [1.87, 8.77, 1.59], "O45": [0.8, 8.49, 9.31], "O50": [9.35, 9.83, 9.47], "O51": [4.24, 9.35, 6.4], "O52": [4.11, 0.97, 5.27], "O55": [7.83, 6.42, 0.09], "O56": [0.29, 10.54, 7.61], "O60": [4.87, 2.41, 2.21], "O61": [2.72, 0.61, 8.04], "O64": [2.75, 3.01, 4.26], "O65": [5.43, 3.56, 9.12], "O67": [6.76, 8.95, 9.79], "O78": [1.35, 0.08, 4.6], "O82": [0.29, 6.2, 7.24], "O83": [2.65, 5.02, 8.82], "O87": [5.9, 12.19, 8.16], "O88": [5.55, 6.33, 9.16], "O89": [3.27, 2.54, 10.61], "O90": [9.64, 1.04, 5.61], "O93": [4.01, 9.11, 9.34], "O94": [0.7, 2.61, 6.85], "O98": [2.93, 9.35, 6.43], "O100": [6.62, 1.81, 5.64], "O103": [3.46, 3.08, 7.01], "O104": [-0.29, 5.19, 9.74], "O106": [6.93, 9.73, 7.29]}}, {"charge": "0", "unpaired_electrons": 0, "carriers": "on or beside the defect", "lowest_of_the_charges_tried_at_fermi_levels": "above 1.23 eV and below 2.04 eV", "formation_energy_in_hse06_ev": 0.46, "formation_energy_in_r2scan_ev": 0.27, "bonds_of_the_added_O": "In at 2.16, In at 2.17, In at 2.28, In at 2.29 Å", "O_atoms_that_moved_over_1.2_angstrom_and_may_have_moved_the_defect": 2, "new_bonds_between_anions": ["O51–O98 at 1.46 Å"], "other_minima": [{"uncorrected_energy_over_this_in_hse06_ev": 0.11, "unpaired_electrons": 0}], "unpaired_electrons_tried_in_either_method": [0, 2], "starts": {"HSE06": 2, "r²SCAN": 27}, "largest_force_ev_per_angstrom": 0.027, "relaxed_positions_of_atoms_that_moved_over_0.15_angstrom": {"In4": [1.49, 1.73, 11.2], "In10": [6.58, 4.88, 10.32], "In11": [10.27, 3.02, 4.86], "In12": [1.77, 4.55, 6.67], "In16": [10.48, 1.33, 7.55], "In20": [10.06, 8.95, 7.71], "In23": [5.63, -0.1, 6.25], "In24": [1.23, 6.48, 9.13], "In25": [2.24, 10.02, 8.75], "In27": [1.39, 4.15, 3.1], "In32": [5.48, 8.26, 8.15], "In37": [3.43, 1.33, 3.25], "In39": [2.23, 1.26, 6.25], "In41": [8.31, 7.74, 10.21], "In42": [4.76, 3.09, 5.35], "O43": [6.86, 10.22, 4.68], "O45": [0.8, 8.49, 9.27], "O50": [9.34, 9.82, 9.48], "O51": [4.33, 9.42, 6.45], "O55": [7.82, 6.43, 0.08], "O56": [0.27, 10.55, 7.6], "O61": [2.57, 0.75, 8.23], "O64": [2.77, 3.08, 4.21], "O65": [5.45, 3.56, 9.11], "O67": [6.72, 8.95, 9.76], "O78": [1.32, 0.12, 4.6], "O79": [5.96, 7.2, 6.42], "O82": [0.31, 6.16, 7.23], "O83": [2.66, 5.0, 8.83], "O87": [5.87, 12.15, 8.17], "O88": [5.55, 6.36, 9.15], "O89": [3.32, 2.54, 10.68], "O90": [9.62, 1.04, 5.6], "O93": [3.99, 9.09, 9.37], "O94": [0.7, 2.59, 6.82], "O98": [2.9, 9.67, 6.55], "O103": [3.46, 3.08, 7.01], "O106": [7.02, 9.71, 7.28]}}, {"charge": "−1", "unpaired_electrons": 1, "carriers": "on or beside the defect", "formation_energy_in_hse06_ev": 3.07, "formation_energy_in_r2scan_ev": 1.7, "correction_included_in_hse06_ev": 0.04, "bonds_of_the_added_O": "In at 2.13, In at 2.27, In at 2.29, In at 2.39 Å", "O_atoms_that_moved_over_1.2_angstrom_and_may_have_moved_the_defect": 2, "atoms_with_most_spin": [{"atom": "O51", "spin": 0.59, "from_the_added_atom_angstrom": 3.4, "bonds": "In at 2.17, In at 2.29, In at 2.35 Å"}, {"atom": "O98", "spin": 0.37, "from_the_added_atom_angstrom": 5.3, "bonds": "In at 2.10, In at 2.18, In at 2.23 Å"}], "unpaired_electrons_tried_in_either_method": [1], "starts": {"HSE06": 1, "r²SCAN": 25}, "largest_force_ev_per_angstrom": 0.013, "relaxed_positions_of_atoms_that_moved_over_0.15_angstrom": {"In2": [7.88, 7.06, 2.06], "In5": [4.6, 4.91, 7.84], "In8": [4.86, 6.62, 4.89], "In9": [-0.04, 9.33, 11.17], "In11": [10.34, 3.03, 4.82], "In12": [1.8, 4.53, 6.66], "In15": [7.63, 8.32, 5.56], "In16": [10.43, 1.47, 7.52], "In20": [9.76, 9.15, 7.71], "In23": [5.67, -0.19, 6.25], "In24": [1.22, 6.55, 9.11], "In25": [2.08, 10.05, 8.74], "In27": [1.43, 4.16, 3.07], "In32": [5.21, 8.08, 8.16], "In35": [2.83, 9.31, 4.68], "In36": [10.84, 10.46, 4.95], "In38": [5.75, 9.52, -0.4], "In39": [2.25, 1.09, 6.35], "In41": [8.24, 7.8, 10.21], "O43": [6.87, 10.2, 4.66], "O45": [0.63, 8.52, 9.24], "O46": [10.7, 10.17, 1.1], "O48": [9.73, 8.76, 5.63], "O50": [9.2, 9.78, 9.69], "O51": [4.46, 9.29, 6.28], "O52": [4.07, 1.0, 5.31], "O55": [7.75, 6.45, 0.04], "O56": [0.06, 10.64, 7.72], "O57": [10.56, 7.58, -0.02], "O61": [2.42, 0.86, 8.44], "O64": [2.84, 3.15, 4.19], "O67": [6.56, 8.92, 9.55], "O77": [11.01, 2.18, 9.39], "O78": [1.28, 0.3, 4.49], "O79": [6.05, 7.28, 6.46], "O82": [0.36, 6.11, 7.22], "O83": [2.62, 4.99, 8.82], "O87": [5.68, 11.78, 8.22], "O88": [5.41, 6.21, 9.18], "O90": [9.68, 1.09, 5.55], "O93": [3.79, 8.99, 9.36], "O94": [0.77, 2.58, 6.78], "O98": [2.4, 10.09, 6.58], "O103": [3.56, 3.07, 7.06], "O104": [-0.27, 5.23, 9.74], "O106": [7.67, 9.92, 7.17]}}, {"charge": "−2", "unpaired_electrons": 0, "lowest_of_the_charges_tried_at_fermi_levels": "above 2.04 eV", "formation_energy_in_hse06_ev": 4.55, "formation_energy_in_r2scan_ev": 2.56, "correction_included_in_hse06_ev": 0.24, "bonds_of_the_added_O": "In at 2.14, In at 2.27, In at 2.28, In at 2.36 Å", "O_atoms_that_moved_over_1.2_angstrom_and_may_have_moved_the_defect": 3, "unpaired_electrons_tried_in_either_method": [0], "starts": {"HSE06": 2, "r²SCAN": 14}, "largest_force_ev_per_angstrom": 0.016, "relaxed_positions_of_atoms_that_moved_over_0.15_angstrom": {"In2": [7.91, 7.05, 2.07], "In8": [4.91, 6.65, 4.89], "In11": [10.4, 3.04, 4.82], "In12": [1.86, 4.55, 6.65], "In13": [7.98, 0.8, 4.27], "In15": [7.66, 8.31, 5.57], "In16": [10.36, 1.61, 7.52], "In20": [9.72, 9.17, 7.75], "In23": [5.69, -0.22, 6.22], "In24": [1.24, 6.55, 9.11], "In25": [1.95, 10.09, 8.68], "In27": [1.46, 4.17, 3.06], "In30": [10.69, 6.9, 4.85], "In32": [5.19, 8.12, 8.03], "In35": [2.93, 9.28, 4.83], "In36": [10.98, 10.44, 4.97], "In38": [5.62, 9.52, -0.49], "In39": [2.21, 1.1, 6.31], "In40": [2.79, 4.57, 10.96], "In41": [8.2, 7.81, 10.21], "O43": [6.94, 10.17, 4.64], "O45": [0.59, 8.49, 9.24], "O46": [10.72, 10.18, 1.08], "O48": [9.77, 8.77, 5.66], "O50": [9.12, 9.75, 9.77], "O51": [4.54, 9.28, 6.25], "O52": [4.07, 0.99, 5.35], "O55": [7.72, 6.46, 0.06], "O56": [-0.11, 10.75, 8.07], "O57": [10.54, 7.57, -0.01], "O64": [2.88, 3.19, 4.19], "O67": [6.49, 8.93, 9.52], "O68": [3.6, 7.6, 3.69], "O70": [6.6, 7.63, 3.71], "O72": [9.67, 11.07, 3.25], "O74": [0.49, 4.81, 4.94], "O75": [9.21, 3.56, 6.62], "O76": [10.92, 2.89, 2.74], "O77": [11.02, 2.26, 9.4], "O78": [1.35, 0.48, 4.35], "O79": [6.17, 7.14, 6.47], "O82": [0.41, 6.11, 7.21], "O83": [2.65, 5.0, 8.82], "O88": [5.42, 6.27, 9.16], "O89": [3.36, 2.59, 10.68], "O90": [9.81, 1.04, 5.51], "O92": [9.75, 7.24, 2.98], "O93": [3.72, 9.03, 9.24], "O94": [0.83, 2.63, 6.78], "O96": [0.88, 8.58, 4.48], "O98": [1.88, 10.17, 6.46], "O102": [3.52, 5.85, 6.27], "O104": [-0.26, 5.24, 9.75], "O105": [8.75, 6.19, 5.59], "O106": [7.65, 9.91, 7.19]}}]}